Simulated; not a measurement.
{"formula": "KSbP2Se6", "space_group": "P2_1", "property": "infrared spectrum", "method": {"name": "r²SCAN+rVV10, from the harmonic vibrations at Γ and the Born charges, with the response to a field in r²SCAN", "program": "dft", "known_error": "In our tests of r²SCAN on 200 measured infrared and Raman lines of 41 crystals, half of the frequencies were within 1.6% and nine in ten within 7%, soft ones worst, but no intensity was compared with a measurement."}, "notes": ["By symmetry, the optical modes are 29A + 28B, seen in both Raman and infrared spectra.", "Only a few kinds of bond are examined in naming a mode's motion, so it may also stretch others.", "The lines are at their harmonic, transverse frequencies. Stability away from Γ wasn't calculated. Intensities are areas, averaged over directions and for a mole of the formula as it's written. A relative one has the largest as 100. Brackets give the direction of the field that is absorbed. Only the main shares of the kinetic energy are given.", "The values leave out spin–orbit coupling.", "The remaining notes are on the crystal's structure and ground state.", "The gap in r²SCAN+rVV10 is typically 20 to 30% too narrow, by our tests."], "values": {"infrared_active_lines": 57, "strongest_line_cm-1": 517, "its_intensity_km_per_mol": 407, "total_intensity_km_per_mol": 2125, "highest_polar_longitudinal_frequency_cm-1": 529, "lines": [{"frequency_cm-1": 41, "symmetry": "A (∥ b)", "relative_intensity": 0, "raman_active": true, "kinetic_energy": "Se 56%, Sb 33%"}, {"frequency_cm-1": 42, "symmetry": "B (⊥ b)", "relative_intensity": 0, "raman_active": true, "kinetic_energy": "Se 90%", "motion": "turns P₂Se₆ groups"}, {"frequency_cm-1": 46, "symmetry": "A (∥ b)", "relative_intensity": 0, "raman_active": true, "kinetic_energy": "Se 54%, Sb 40%"}, {"frequency_cm-1": 50, "symmetry": "B (⊥ b)", "relative_intensity": 4, "raman_active": true, "kinetic_energy": "Se 67%, Sb 25%"}, {"frequency_cm-1": 51, "symmetry": "A (∥ b)", "relative_intensity": 0, "raman_active": true, "kinetic_energy": "Se 70%, Sb 19%"}, {"frequency_cm-1": 54, "symmetry": "B (⊥ b)", "relative_intensity": 2, "raman_active": true, "kinetic_energy": "Se 66%, Sb 17%"}, {"frequency_cm-1": 60, "symmetry": "A (∥ b)", "relative_intensity": 2, "raman_active": true, "kinetic_energy": "Se 78%"}, {"frequency_cm-1": 61, "symmetry": "A (∥ b)", "relative_intensity": 0, "raman_active": true, "kinetic_energy": "Se 82%"}, {"frequency_cm-1": 61, "symmetry": "B (⊥ b)", "relative_intensity": 0, "raman_active": true, "kinetic_energy": "Se 81%, Sb 17%", "motion": "bends P₂Se₆ groups"}, {"frequency_cm-1": 68, "symmetry": "A (∥ b)", "relative_intensity": 0, "raman_active": true, "kinetic_energy": "Se 47%, Sb 34%, K 16%"}, {"frequency_cm-1": 73, "symmetry": "A (∥ b)", "relative_intensity": 2, "raman_active": true, "kinetic_energy": "Se 80%"}, {"frequency_cm-1": 81, "symmetry": "B (⊥ b)", "relative_intensity": 16, "raman_active": true, "kinetic_energy": "Se 60%, Sb 33%"}, {"frequency_cm-1": 82, "symmetry": "B (⊥ b)", "relative_intensity": 10, "raman_active": true, "kinetic_energy": "Se 83%", "motion": "turns P₂Se₆ groups"}, {"frequency_cm-1": 85, "symmetry": "A (∥ b)", "relative_intensity": 0, "raman_active": true, "kinetic_energy": "Se 68%, K 16%"}, {"frequency_cm-1": 87, "symmetry": "B (⊥ b)", "relative_intensity": 5, "raman_active": true, "kinetic_energy": "Se 73%", "motion": "bends P₂Se₆ groups"}, {"frequency_cm-1": 89, "symmetry": "A (∥ b)", "relative_intensity": 0, "raman_active": true, "kinetic_energy": "Se 82%", "motion": "bends P₂Se₆ groups"}, {"frequency_cm-1": 89, "symmetry": "B (⊥ b)", "relative_intensity": 9, "raman_active": true, "kinetic_energy": "Se 77%, Sb 15%", "motion": "bends P₂Se₆ groups"}, {"frequency_cm-1": 94, "symmetry": "B (⊥ b)", "relative_intensity": 3, "raman_active": true, "kinetic_energy": "Se 75%, K 20%", "motion": "bends P₂Se₆ groups"}, {"frequency_cm-1": 96, "symmetry": "A (∥ b)", "relative_intensity": 3, "raman_active": true, "kinetic_energy": "Se 84%", "motion": "bends P₂Se₆ groups"}, {"frequency_cm-1": 102, "symmetry": "B (⊥ b)", "relative_intensity": 21, "raman_active": true, "kinetic_energy": "K 50%, Se 34%"}, {"frequency_cm-1": 103, "symmetry": "A (∥ b)", "relative_intensity": 5, "raman_active": true, "kinetic_energy": "Se 50%, K 38%"}, {"frequency_cm-1": 105, "symmetry": "A (∥ b)", "relative_intensity": 0, "raman_active": true, "kinetic_energy": "Se 73%", "motion": "bends P₂Se₆ groups"}, {"frequency_cm-1": 107, "symmetry": "A (∥ b)", "relative_intensity": 3, "raman_active": true, "kinetic_energy": "K 48%, Se 46%"}, {"frequency_cm-1": 108, "symmetry": "B (⊥ b)", "relative_intensity": 2, "raman_active": true, "kinetic_energy": "K 44%, Se 31%, Sb 23%"}, {"frequency_cm-1": 114, "symmetry": "B (⊥ b)", "relative_intensity": 18, "raman_active": true, "kinetic_energy": "Se 48%, K 35%"}, {"frequency_cm-1": 115, "symmetry": "A (∥ b)", "relative_intensity": 9, "raman_active": true, "kinetic_energy": "Se 55%, Sb 26%"}, {"frequency_cm-1": 117, "symmetry": "B (⊥ b)", "relative_intensity": 3, "raman_active": true, "kinetic_energy": "Se 58%, K 35%"}, {"frequency_cm-1": 119, "symmetry": "A (∥ b)", "relative_intensity": 0, "raman_active": true, "kinetic_energy": "Se 47%, K 47%"}, {"frequency_cm-1": 126, "symmetry": "B (⊥ b)", "relative_intensity": 0, "raman_active": true, "kinetic_energy": "Se 68%, K 23%", "motion": "bends P₂Se₆ groups"}, {"frequency_cm-1": 128, "symmetry": "A (∥ b)", "relative_intensity": 4, "raman_active": true, "kinetic_energy": "Se 57%, K 36%"}, {"frequency_cm-1": 134, "symmetry": "B (⊥ b)", "relative_intensity": 7, "raman_active": true, "kinetic_energy": "Se 78%", "motion": "bends P₂Se₆ groups"}, {"frequency_cm-1": 144, "symmetry": "A (∥ b)", "relative_intensity": 0, "raman_active": true, "kinetic_energy": "Se 85%", "motion": "bends P₂Se₆ groups"}, {"frequency_cm-1": 144, "symmetry": "B (⊥ b)", "relative_intensity": 13, "raman_active": true, "kinetic_energy": "Se 71%", "motion": "bends P₂Se₆ groups"}, {"frequency_cm-1": 146, "symmetry": "A (∥ b)", "relative_intensity": 0, "raman_active": true, "kinetic_energy": "Se 82%", "motion": "bends P₂Se₆ groups"}, {"frequency_cm-1": 148, "symmetry": "B (⊥ b)", "relative_intensity": 0, "raman_active": true, "kinetic_energy": "Se 85%", "motion": "bends P₂Se₆ groups"}, {"frequency_cm-1": 159, "symmetry": "A (∥ b)", "relative_intensity": 0, "raman_active": true, "kinetic_energy": "Se 79%", "motion": "bends P₂Se₆ groups"}, {"frequency_cm-1": 162, "symmetry": "B (⊥ b)", "relative_intensity": 6, "raman_active": true, "kinetic_energy": "Se 73%, P 18%", "motion": "bends P₂Se₆ groups"}, {"frequency_cm-1": 168, "symmetry": "A (∥ b)", "relative_intensity": 5, "raman_active": true, "kinetic_energy": "Se 88%", "motion": "bends P₂Se₆ groups"}, {"frequency_cm-1": 172, "symmetry": "B (⊥ b)", "relative_intensity": 15, "raman_active": true, "kinetic_energy": "Se 80%, Sb 16%", "motion": "bends P₂Se₆ groups"}, {"frequency_cm-1": 179, "symmetry": "A (∥ b)", "relative_intensity": 3, "raman_active": true, "kinetic_energy": "Se 83%", "motion": "bends P₂Se₆ groups"}, {"frequency_cm-1": 180, "symmetry": "B (⊥ b)", "relative_intensity": 12, "raman_active": true, "kinetic_energy": "Se 84%", "motion": "bends P₂Se₆ groups"}, {"frequency_cm-1": 197, "symmetry": "B (⊥ b)", "relative_intensity": 1, "raman_active": true, "kinetic_energy": "Se 74%, Sb 24%", "motion": "bends P₂Se₆ groups"}, {"frequency_cm-1": 198, "symmetry": "A (∥ b)", "relative_intensity": 21, "raman_active": true, "kinetic_energy": "Se 77%, Sb 18%", "motion": "bends P₂Se₆ groups"}, {"frequency_cm-1": 218, "symmetry": "B (⊥ b)", "relative_intensity": 0, "raman_active": true, "kinetic_energy": "Se 93%"}, {"frequency_cm-1": 218, "symmetry": "A (∥ b)", "relative_intensity": 0, "raman_active": true, "kinetic_energy": "Se 94%"}, {"frequency_cm-1": 293, "symmetry": "B (⊥ b)", "relative_intensity": 11, "raman_active": true, "kinetic_energy": "P 56%, Se 43%", "motion": "stretches P–Se symmetrically"}, {"frequency_cm-1": 295, "symmetry": "A (∥ b)", "relative_intensity": 18, "raman_active": true, "kinetic_energy": "P 57%, Se 42%", "motion": "stretches P–Se symmetrically"}, {"frequency_cm-1": 410, "symmetry": "A (∥ b)", "relative_intensity": 53, "raman_active": true, "kinetic_energy": "P 85%", "motion": "stretches P–Se antisymmetrically"}, {"frequency_cm-1": 422, "symmetry": "B (⊥ b)", "relative_intensity": 0, "raman_active": true, "kinetic_energy": "P 84%", "motion": "stretches P–Se antisymmetrically"}, {"frequency_cm-1": 430, "symmetry": "A (∥ b)", "relative_intensity": 4, "raman_active": true, "kinetic_energy": "P 82%, Se 18%", "motion": "stretches P–Se antisymmetrically"}, {"frequency_cm-1": 432, "symmetry": "B (⊥ b)", "relative_intensity": 48, "raman_active": true, "kinetic_energy": "P 83%, Se 17%", "motion": "stretches P–Se antisymmetrically"}, {"frequency_cm-1": 440, "symmetry": "B (⊥ b)", "relative_intensity": 29, "raman_active": true, "kinetic_energy": "P 86%", "motion": "stretches P–Se antisymmetrically"}, {"frequency_cm-1": 443, "symmetry": "A (∥ b)", "relative_intensity": 1, "raman_active": true, "kinetic_energy": "P 86%", "motion": "stretches P–Se antisymmetrically"}, {"frequency_cm-1": 464, "symmetry": "A (∥ b)", "relative_intensity": 2, "raman_active": true, "kinetic_energy": "P 90%", "motion": "stretches P–Se"}, {"frequency_cm-1": 466, "symmetry": "B (⊥ b)", "relative_intensity": 35, "raman_active": true, "kinetic_energy": "P 89%", "motion": "stretches P–Se antisymmetrically"}, {"frequency_cm-1": 516, "symmetry": "A (∥ b)", "relative_intensity": 10, "raman_active": true, "kinetic_energy": "P 84%, Se 16%", "motion": "stretches P–Se antisymmetrically"}, {"frequency_cm-1": 517, "symmetry": "B (⊥ b)", "relative_intensity": 100, "raman_active": true, "kinetic_energy": "P 84%, Se 16%", "motion": "stretches P–Se antisymmetrically"}]}, "structure": {"cell": {"a": 6.887, "b": 7.966, "c": 10.01, "beta": 91.14}, "sites": [["K", "2a", 0.1908, 0, 0.0034], ["Sb", "2a", 0.3165, 0.7153, 0.4862], ["P", "2a", 0.1917, 0.2957, 0.323], ["P", "2a", 0.2985, 0.5069, 0.1932], ["Se", "2a", 0.0795, 0.7034, 0.7617], ["Se", "2a", 0.0854, 0.7039, 0.2268], ["Se", "2a", 0.1547, 0.4146, 0.5245], ["Se", "2a", 0.3346, 0.4134, -0.0036], ["Se", "2a", 0.417, 0.0978, 0.3225], ["Se", "2a", 0.4352, 0.0854, 0.6929]], "relaxed_in": "r²SCAN+rVV10", "starting_structure": "a measured one from the Crystallography Open Database"}, "ground_state": {"method": "r²SCAN+rVV10", "program": "dft", "energy_above_hull_meV_per_atom": 0, "magnetic_order": "none"}, "notes_on_the_results": {"notes": ["The Born charges, as means over directions and each element's atoms, are 1.40 for K, 3.66 for Sb, 1.77 for P and −1.43 for Se. A line's dipole needn't follow from the mean Born charges, since their principal values run from 1.12 to 1.84 for K, from 2.94 to 4.32 for Sb, from −0.17 to 3.54 for P and from −2.74 to −0.29 for Se."]}, "run_times": {"this_property": ["r²SCAN+rVV10 finite-difference Γ-point phonons with their ground state (20 atoms, 36 k-points): 23 s on one H100 GPU.", "r²SCAN DFPT permittivity and Born charges with their ground state (20 atoms, 36 k-points, further k-points of its own for the field's response): 5 s on one H100 GPU.", "Together these used 28 s of an H100."]}}